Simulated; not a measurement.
{"formula": "CuScSe2", "space_group": "P3m1", "property": "effective masses", "method": {"name": "r²SCAN without spin–orbit coupling or phonons, as the bare bands' conductivity masses, averaged over each edge's carriers at 300 K", "program": "The DFT code and BoltzTraP2 26.3.1"}, "notes": ["A carrier's mass is the harmonic mean over directions.", "The distance to the next band is the least at one k-point, among the states within 0.1 eV of the edge.", "Spin–orbit coupling splits a degenerate valence top, and can make the holes' density-of-states mass lighter.", "The remaining notes are on the crystal's structure and ground state.", "r²SCAN puts Cu's and Ag's filled d levels too high, so such a compound's gap is typically 0.6 to 1.1 eV too narrow, and can close."], "caution": "Some of these results are doubtful; see the notes after them.", "values": {"electron_mass_mₑ": 0.85, "electron_masses_by_direction_mₑ": {"in the ab plane": 0.77, "along c": 1.1}, "electron_density_of_states_mass_mₑ": 2.3, "effective_density_of_conduction_states_at_300_K_per_cm3": 8.6e+19, "conduction_bottom_at": "L", "distance_to_the_next_conduction_band_eV": 1.22, "hole_mass_mₑ": 0.62, "hole_masses_by_direction_mₑ": {"in the ab plane": 0.6, "along c": 0.66}, "hole_density_of_states_mass_mₑ": 1.1, "effective_density_of_valence_states_at_300_K_per_cm3": 2.8e+19, "valence_top_at": "Γ", "distance_to_the_next_valence_band_eV": 0.0}, "structure": {"cell": {"a": 3.916, "c": 6.296}, "sites": [["Cu", "1a", 0, 0, 0], ["Sc", "1b", "1/3", "2/3", 0.3947], ["Se", "1a", 0, 0, 0.6207], ["Se", "1c", "2/3", "1/3", 0.1353]], "relaxed_in": "r²SCAN", "starting_structure": "a calculated one from the Materials Project"}, "ground_state": {"method": "r²SCAN", "program": "dft", "energy_above_hull_meV_per_atom": 12, "magnetic_order": "none"}, "notes_on_the_results": {"notes": ["Two bands meet at the valence top, to within 5 meV.", "The gap of these bands, 0.86 eV, is well under HSE06's with spin–orbit coupling, 1.50, so their edges may be other states than the real ones, or have other shapes.", "The remaining notes are on the crystal's structure and ground state.", "The crystal lies 12 meV per atom above another structure of this formula, one from the Materials Project in space group C2/m."], "on_the_method": {"known_error": "These bands' gap is far from HSE06's, which our tests don't cover, and a light band's mass can then be off by a factor of two or more."}}, "run_times": {"this_property": ["r²SCAN single point with band energies, 5 runs (4 atoms, 320 k-points): from 9 s (bands at 82 k-points) to 16 s (bands at 320 k-points) on 4 vCPUs (AMD EPYC), summing to 63 s.", "BoltzTraP2, band interpolation and Boltzmann transport (4 atoms, 4 bands, 579 irreducible k-points): 14 s on 4 vCPUs (AMD EPYC).", "Together these used 5.1 vCPU-minutes."]}}